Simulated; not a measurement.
{"formula": "LiScGa2Cl6", "space_group": "P2_1/c", "property": "relaxed structure and formation energy", "method": {"name": "r²SCAN", "program": "dft", "known_error": "On oxides and halides in our tests, it missed measured formation enthalpies by 0.07 eV per atom and volumes by 1% on average. Its competing phases and elements may have used any of our builds. Put on one zero, their energies agreed within 0.13 meV per atom in nine of ten, but about one magnetic run in fifty ended in another state."}, "notes": ["A learned potential took the relaxation's first steps, and DFT finished it. No distortion of lower symmetry was looked for, except any that an order of spins or orbitals brings, so the crystal may be unstable against one.", "The hull is built from a list of measured and predicted phases of these elements, in the same method. Most of those were relaxed by a learned potential and then loosely by DFT, which in a few left the potential's cell as it was.", "In our tests the cohesive energies of 22 transition metals missed by 0.4 eV per atom on average, and a compound carries its elements' errors in proportion.", "A label such as Cl1 counts that element's sites, in the structure's order.", "The formation energy is relative to bcc Li, hcp Sc (ferromagnetic in r²SCAN, unlike the real metal; the moments lower that metal by about 40 meV per Sc atom), α-Ga and Cl₂ molecules.", "Our list of phases has no other structure of this formula, so none was compared.", "The gap of a halide in r²SCAN is typically 25 to 35% too narrow, by our tests."], "values": {"formation_energy_eV_per_atom": -1.682, "energy_above_hull_meV_per_atom": 87, "cohesive_energy_eV_per_atom": 3.59, "band_gap_eV": 3.18, "gap_is_direct": false, "least_direct_gap_eV": 3.28, "density_g_per_cm3": 2.82, "volume_Å3_per_atom": 23.79, "magnetic_order": "none", "dimensions_of_bonding": 3, "is_polar": false, "nearest_neighbours_Å": {"Sc–Cl": 2.49, "Li–Cl": 2.57, "Ga–Cl": 2.97}, "neighbours": {"Li": "6 Cl (2 at 2.57 and 4 at 2.60 Å) [LiCl₆ octahedron]", "Sc": "6 Cl (4 at 2.49 and 2 at 2.50 Å) [ScCl₆ octahedron]", "Ga": "8 Cl at 2.97 to 3.47 Å [1 more Cl at 3.96 Å]", "Cl1": "1 Sc at 2.49 Å, 1 Li at 2.60 Å and 3 Ga (1 at 3.01, 1 at 3.19 and 1 at 3.35 Å)", "Cl2": "1 Sc at 2.49 Å, 1 Li at 2.60 Å and 3 Ga (2 at 3.17 and 1 at 3.47 Å)", "Cl3": "1 Sc at 2.50 Å, 1 Li at 2.57 Å and 2 Ga at 2.97 and 2.99 Å"}, "shortest_distances_of_other_pairs_Å": {"Li–Ga": 3.83, "Sc–Ga": 3.98}, "lowest_mixture_of_other_formulas": [{"formula": "LiGaCl3", "space_group": "Pnma", "share_of_atoms": 0.5, "formation_energy_eV_per_atom": -1.581, "structure_is_from": "the Materials Project"}, {"formula": "ScCl3", "space_group": "R-3", "share_of_atoms": 0.4, "formation_energy_eV_per_atom": -2.446, "structure_is_from": "the Materials Project"}, {"formula": "Ga", "share_of_atoms": 0.1}], "energy_above_that_mixture_meV_per_atom": 87}, "structure": {"cell": {"a": 6.809, "b": 7.113, "c": 11.898, "beta": 124.35}, "sites": [["Li", "2a", 0, 0, 0], ["Sc", "2d", 0.5, 0, 0.5], ["Ga", "4e", 0.2239, 0.0735, 0.738], ["Cl", "4e", 0.1609, 0.1935, 0.4606], ["Cl", "4e", 0.2632, 0.7092, 0.4556], ["Cl", "4e", 0.3414, 0.0187, 0.2532]], "relaxed_in": "r²SCAN", "before_relaxation": {"source": "a calculated one from the Alexandria database", "space_group": "P2_1/c", "cell": {"a": 6.88, "b": 7.207, "c": 11.964, "beta": 124.6}, "sites": [["Li", "2a", 0, 0, 0], ["Sc", "2d", 0.5, 0, 0.5], ["Ga", "4e", 0.2227, 0.0768, 0.7405], ["Cl", "4e", 0.1611, 0.1937, 0.4573], ["Cl", "4e", 0.2605, 0.7119, 0.4527], ["Cl", "4e", 0.3459, 0.0211, 0.2535]]}}, "notes_on_the_results": {"notes": ["Through its 6 Cl, Li shares faces with 2 Ga, edges with 4 Ga, and corners with 6 Sc and 2 Ga. Through its 6 Cl, Sc shares faces with 2 Ga, edges with 4 Ga, and corners with 6 Li and 2 Ga. Through its 8 Cl, Ga shares faces with 1 Li and 1 Sc, edges with 2 Li, 2 Sc and 4 Ga, and corners with 1 Li, 1 Sc and 6 Ga.", "No moments survive from a start with parallel spins.", "The band gap is indirect, from a point near k = (0, 0.33, 0) to the zone-boundary point k = (0.5, 0, 0). The least direct gap lies at Γ. Here k is in the reciprocal axes of the conventional cell."]}, "run_times": {"relaxation_and_ground_state": ["The learned potential PET-MAD, first guess at the structure, which DFT may not use (20 atoms): 15 s on 4 vCPUs (AMD EPYC).", "r²SCAN single point (20 atoms, 24 k-points, spin-polarised): 34 s on 4 vCPUs (Intel Xeon).", "r²SCAN relaxation, 2 runs (20 atoms): 11 s (24 k-points, 7 steps) and 18 s (90 k-points, 2 steps) on 16 vCPUs (Intel Xeon).", "r²SCAN single point with band energies, 2 runs (20 atoms, 24 k-points): 8 s (bands at 71 k-points) and 14 s (bands at 38 k-points) on 16 vCPUs.", "Together these used 17 vCPU-minutes."]}}